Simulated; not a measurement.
{"formula": "La4YSn3", "space_group": "I4/mcm", "property": "relaxed structure and formation energy", "method": {"name": "r²SCAN", "program": "dft", "known_error": "On alloys and other crystals with few anions or none in our tests, it missed measured formation enthalpies by 0.05 eV per atom and volumes by 1.5% on average. Its competing phases and elements may have used any of our builds. Put on one zero, their energies agreed within 0.13 meV per atom in nine of ten, but about one magnetic run in fifty ended in another state."}, "notes": ["A learned potential took the relaxation's first steps, and DFT finished it. No distortion of lower symmetry was looked for, except any that an order of spins or orbitals brings, so the crystal may be unstable against one.", "The values with spin–orbit coupling rest on a further run, with no atom moved and the spins started along c. All the others leave it out.", "The hull is built from a list of measured and predicted phases of these elements, in the same method. Most of those were relaxed by a learned potential and then loosely by DFT, which in a few left the potential's cell as it was.", "In our tests the cohesive energies of 22 transition metals missed by 0.4 eV per atom on average, and a compound carries its elements' errors in proportion.", "The states at the Fermi level are averaged over about 0.1 eV.", "A label such as Sn1 counts that element's sites, in the structure's order.", "The formation energy is relative to double hcp La, hcp Y (ferromagnetic in r²SCAN, unlike the real metal; the moments lower that metal by about 40 meV per Y atom) and grey Sn.", "Our list of phases has no other structure of this formula, so none was compared.", "r²SCAN puts grey tin, the reference for Sn, about 0.1 eV per atom too far below white tin, the metal (against the real difference in Mehl et al., arXiv:2010.07168). So a metal's formation energy can be about 0.1 eV too high for each Sn atom, as our fit to measured intermetallics also finds, with a wide scatter. That changes its energy above the hull only where elemental Sn is a competing phase.", "r²SCAN can give a metal moments that are too large, or that the real one lacks, and can choose the wrong order."], "caution": "Some of these results are doubtful; see the notes after them.", "values": {"formation_energy_eV_per_atom": -0.849, "energy_above_hull_meV_per_atom": 0, "cohesive_energy_eV_per_atom": 4.55, "band_gap_eV": 0.0, "states_at_fermi_level_per_eV_per_atom": 0.83, "unenhanced_sommerfeld_coefficient_mJ_per_K2_per_mol_of_atoms": 1.96, "density_g_per_cm3": 6.51, "volume_Å3_per_atom": 31.93, "magnetic_order": "ferromagnetic", "kind_of_order_is_decided_in_this_method": false, "net_moment_μB_per_formula_unit": 1.71, "formation_energy_with_spin_orbit_eV_per_atom": -0.852, "band_gap_with_spin_orbit_eV": 0.0, "states_at_fermi_level_with_spin_orbit_per_eV_per_atom": 0.83, "dimensions_of_bonding": 3, "is_polar": false, "nearest_neighbours_Å": {"Y–Sn": 3.19, "Sn–Sn": 3.2, "La–Sn": 3.37}, "neighbours": {"La": "6 Sn at 3.37 to 3.67 Å, 5 La (1 at 3.44, 2 at 3.89 and 2 at 3.99 Å) and 2 Y at 4.03 Å", "Y": "4 Sn at 3.19 Å, 2 Y at 3.20 Å and 8 La at 4.03 Å", "Sn1": "2 Sn at 3.20 Å and 8 La at 3.39 Å", "Sn2": "2 Y at 3.19 Å and 8 La (2 at 3.37, 2 at 3.44 and 4 at 3.67 Å)"}, "lowest_mixture_of_other_formulas": [{"formula": "La5Sn3", "space_group": "P6_3/mcm", "share_of_atoms": 0.8, "formation_energy_eV_per_atom": -0.832, "structure_is_from": "the Materials Project"}, {"formula": "Y5Sn3", "space_group": "P6_3/mcm", "share_of_atoms": 0.2, "formation_energy_eV_per_atom": -0.866, "structure_is_from": "the Materials Project"}], "energy_above_that_mixture_meV_per_atom": -10}, "structure": {"cell": {"a": 12.634, "c": 6.401}, "sites": [["La", "16k", 0.0872, 0.2201, 0], ["Y", "4b", 0, 0.5, 0.25], ["Sn", "4a", 0, 0, 0.25], ["Sn", "8h", 0.1544, 0.6544, 0]], "relaxed_in": "r²SCAN", "before_relaxation": {"source": "a guess, made by putting other elements into another crystal's structure, and relaxing or resizing it with learned potentials", "space_group": "I4/mcm", "cell": {"a": 12.605, "c": 6.295}, "sites": [["La", "16k", 0.0897, 0.2217, 0], ["Y", "4b", 0, 0.5, 0.25], ["Sn", "4a", 0, 0, 0.25], ["Sn", "8h", 0.1546, 0.6546, 0]]}}, "notes_on_the_results": {"notes": ["The relaxed crystal is itself among the listed phases, one built by analogy with a form of La₄SmSn₃.", "The magnetic order is undecided, since the lowest states are too close to rank with confidence."]}, "run_times": {"relaxation_and_ground_state": ["The learned potential PET-MAD, first guess at the structure, which DFT may not use (16 atoms): 9 s on 4 vCPUs (AMD EPYC).", "r²SCAN single point, 2 runs (16 atoms): 20 s (96 k-points, light settings) and 46 s (24 k-points, spin-polarised) on 4 vCPUs (AMD EPYC).", "r²SCAN single point, 12 runs (spin-polarised): from 17 s (16 atoms, 96 k-points, light settings) to 2.8 min (32 atoms, 108 k-points, light settings) on 16 vCPUs (AMD EPYC), summing to 10 min.", "r²SCAN relaxation (16 atoms, 81 k-points, spin-polarised, 5 steps): 40 s on 16 vCPUs (AMD EPYC).", "r²SCAN single point (16 atoms, 96 k-points, spin-polarised, light settings): 1.7 min on 16 vCPUs (AMD EPYC).", "r²SCAN single point with band energies (16 atoms, 192 k-points, bands at 72 k-points, spin-polarised): 76 s on 16 vCPUs (AMD EPYC).", "r²SCAN single point with density of states (16 atoms, 45 k-points, 360-point k-mesh for the density of states, spin-polarised): 27 s on 16 vCPUs (AMD EPYC).", "r²SCAN+SOC single point with density of states (16 atoms, 45 k-points, 360-point k-mesh for the density of states): 1.9 min on 16 vCPUs (AMD EPYC).", "Together these used 4.5 vCPU-hours."]}}